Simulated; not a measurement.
{"fragment": "AlI3", "formula": "AlI3", "covered_by": "CH2CHCH2*, 3 in the cell, or 3.2 a nm²", "face": "NiAl(110)", "about": "Part of a network of reactions for the thermal atomic layer deposition of NiAl on itself. The slab was cut from the crystal at rev-vdW-DF2's lattice (a = 2.881 Å), and is 6.2 Å thick, with its lowest 50% of atoms held and Al and Ni outermost. In rev-vdW-DF2 it had the lowest surface energy of 8 endings of 5 low-index faces that aren't polar, each in its smallest cell, at chemical potentials midway between those of the film's equilibria with its two neighbouring solids. In rev-vdW-DF2's tests of this slab with Cl, CO and an adatom, a finer k-mesh than the energies' moved an energy of adsorption by up to 0.02 eV (1.2%), a wider cell (where the site was the same) by 0.01 eV (1.1%), and more held layers by 0.04 eV (2.9%), where the percentages are of those energies' mean size.", "method": "Plane-wave PAW DFT in our DFT code. rev-vdW-DF2 made the structures and vibrations, from starts that learned potentials proposed, and r²SCAN+rVV10, optB88-vdW and RPBE are single points on those structures. optB88-vdW is close kin to rev-vdW-DF2, so their agreement shows little. RPBE has no dispersion, so it binds large fragments too weakly, to the slab and to each other. A star marks what is adsorbed. Energies are electronic, with no zero-point energy unless they say so. PET-MAD ran with D3 dispersion. The slab is Al32Ni32, with its lowest 32 atoms held, in a cell of 0.94 nm² by 25 Å, with a dipole correction. Its k-mesh is 2×2 shifted for structures and 3×3 for energies, which are extrapolated from a Gaussian smearing of 0.2 eV. Each energy had a search for lower electronic states. rev-vdW-DF2's also tested for a magnet, and the other methods have spin only where it found one. In a bond or a structure the slab's atoms are marked (s) and the layer's (l), and z is from the slab's highest atom under the layer alone. Atoms count as bonded within 1.22 times the sum of their covalent radii plus 0.1 Å, and hollows of different stacking aren't told apart. Wavenumbers are with the slab held still, so by the reduced mass the stretch of a bond to one of its atoms is too low, by up to about half where that atom is much the lighter. The layer is held still too, so the stretch of a heavy atom's bond to one of its light atoms can be several times too low. The layer's copies are spectators, and whatever the equation names is added to them. Every structure has that same count, which stay whole on the slab but are arranged anew, and its energy is taken against the layer alone, as its own search arranged it, which needn't be the lowest way. What is added can squeeze the spectators into the rest of a small cell, which can cost more than on a wide face at this coverage. Only a metal atom that is added, bare or in a complex, may bond to spectators, and not if one of its ligands is their like. Any other bond to one counts as another species, and so as another step. Whether such a layer would form, or last at a process's temperature, isn't tested here.", "the_layer_alone_in_rev-vdW-DF2": {"copies_by_their_bonds": {"C to 1 Ni (×3)": 2, "C to 1 Al; C to 1 Ni (×2)": 1}}, "known_errors": ["Against 9 binding energies of H, O and small molecules on Ru, Rh and Ir, derived from measurements, the mean absolute error was 0.33 eV (29% of the mean size) in rev-vdW-DF2, 0.49 (43%) in r²SCAN+rVV10, 0.33 (29%) in optB88-vdW and 0.29 (25%) in RPBE. In rev-vdW-DF2, all of them were too strong. RPBE's error is mostly that of NH₃ and two alkanes, which it binds too weakly or not at all. In rev-vdW-DF2, 7 differences between them of over 0.2 eV (0.61 on average) were 25% off, and 100% had the right sign. So rev-vdW-DF2 missed our pass mark (0.2 eV and 25%, with differences under 50% off and 85% right in sign). Trends between faces are barely tested. No measured case had a halogen, a precursor or a large ligand, or was on Mo or a compound.", "In all 26 whole reactions that were checked against tabulated enthalpies (of metal halides, carbonyls and RuO₄), all four methods put the way from the gaseous precursor to the film too far uphill, by a mean 1.6 to 1.9 eV a molecule (47% to 57% of the mean size). Their spread doesn't show this error, and how it's shared among the steps is unknown.", "That check is of clean faces. Among spectators only two values were checked, water's binding among O on Ru and CO's barrier to burning among O on Rh (with 0.44 of a layer, against the measured 0.5), and the mean absolute error was 0.18 eV (20% of the mean size) in rev-vdW-DF2, 0.33 (37%) in r²SCAN+rVV10, 0.18 (21%) in optB88-vdW and 0.27 (30%) in RPBE. These are too few for a pass.", "A lower arrangement may exist. A fragment that is no step's reactant has seldom had such a start.", "Of 161 random states and tops on covered faces, a search twice as long from another seed found one lower by over 0.1 eV for 29 (18%), by 1.12 eV at most, and only a higher one for 25. It found one for 1 of the 2 that had none.", "In 14 random cases with no spin in the narrower cells, VASP's r²SCAN+rVV10 gave the saddles' heights over their two ends within 0.008 eV of this program's on average (1.0% of their mean size), and 0.04 eV at worst."], "search": "The learned potential PET-MAD relaxed 56 starts, and then 32 changes to the lowest. The starts brought the free molecule down onto the layer or into a hole in it, or took its poses from the clean face, so a lower form may lie behind a barrier. Some were set aside, as it broke up (2 starts). Another learned potential relaxed the lowest again. DFT relaxed 6 of the proposed structures.", "reaction": "AlI3(g) → AlI3*", "its_energy_eV": {"covered": {"rev-vdW-DF2": -1.76, "r²SCAN+rVV10": -2.09, "optB88-vdW": -1.72, "RPBE": 0.32, "range": "2.41 eV, 164% of their mean size (0.37 eV without RPBE)", "signs": "differ, but only by RPBE's"}, "clean": {"rev-vdW-DF2": -2.06, "r²SCAN+rVV10": -2.22, "optB88-vdW": -2.06, "RPBE": -0.83}}, "rise_from_the_clean_face_eV": {"rev-vdW-DF2": 0.29, "r²SCAN+rVV10": 0.13, "optB88-vdW": 0.35, "RPBE": 1.16, "range": "1.03 eV, 213% of their mean size (0.22 eV without RPBE)", "signs": "agree"}, "entrance": "PET-MAD pressed the molecule through the layer onto the slab and lifted it off in several ways, and DFT relaxed only the highest point of the lowest one or two, with the height of its centre held and springs that keep its bonds from stretching far, which can raise it. A point whose layer then moved by over 0.8 Å is passed over, so the easiest way in may be lower. It lay 4.5 Å from the slab, and at -0.53 eV against the free molecule in rev-vdW-DF2. So no clear barrier over the gas was seen, but the potential may hide one further in.", "in_rev-vdW-DF2": {"bonded": "Al to 1 Ni; I to 1 Ni", "bonded_on_the_clean_face": "Al to 2 Al and 1 Ni; I to 1 Al (×2); I to 1 Ni", "bonds_to_the_slab_Å": {"Al1–Ni(s)": [2.36], "I3–Ni(s)": [2.8]}, "own_bonds_Å": {"Al1–I2": 2.62, "Al1–I3": 2.79, "Al1–I4": 2.62}, "bader_charge_e": -0.08, "bader_charges_e": {"Al1": 1.77, "I2": -0.67, "I3": -0.52, "I4": -0.66}, "work_function_eV": {"the_layer_alone": 3.77, "with_it": 4.96}, "wavenumbers_cm-1": "38 41 54 56 59 69 77 84 106 196 270 314", "to_the_nearest_spectators_Å": ["I3–H(l) 2.66", "I4–H(l) 2.69", "I2–H(l) 2.98"], "structure_Å": "Al1 0.00 0.00 2.23; I2 -1.27 1.61 3.86; I3 -1.65 -2.21 2.65; I4 1.88 -0.62 3.95; Ni(s) 0.35 0.37 -0.08; Ni(s) -1.31 -1.88 -0.11; H(l) 0.84 -2.91 2.03; H(l) 3.60 0.13 2.03; H(l) 1.09 2.73 2.44"}, "doubts": ["Some of these results are doubtful; see the notes after them."], "notes_on_the_results": {"doubts": ["On PET-MAD 35 of 112 starts of AlI3* on the clean face broke up, so it may split as it lands. Its state is only the lowest that stayed whole."]}, "run_times": ["a search for a fragment's layers with the learned potential PET-MAD (144 atoms): 3,710 s on 16 vCPUs (Intel Xeon).", "anneals by molecular dynamics, and relaxations with a learned potential, and not DFT (88 atoms): 107 s on one shared H100.", "relaxations with a learned potential, and not DFT, 2 runs (88 to 92 atoms): 1 s each on one shared H100.", "rev-vdW-DF2 relaxation of a slab in our DFT code, 11 runs (88 to 92 atoms): 42 to 334 s each on 16 vCPUs (AMD EPYC, Intel Xeon).", "rev-vdW-DF2 single point on a slab in our DFT code, with a search for lower electronic states, 5 runs (88 to 92 atoms): 23 to 461 s each on 16 vCPUs (AMD EPYC, Intel Xeon).", "a search for a fragment's poses with the learned potential PET-MAD (68 atoms): 404 s on 16 vCPUs (AMD EPYC).", "a search for a fragment's poses among spectators with the learned potential PET-MAD (92 atoms): 1,107 s on 16 vCPUs (Intel Xeon).", "r²SCAN+rVV10 single point on a slab in our DFT code, with a search for lower electronic states, 3 runs (88 to 92 atoms): 100 to 131 s each on 16 vCPUs (AMD EPYC).", "optB88-vdW single point on a slab in our DFT code, with a search for lower electronic states, 3 runs (88 to 92 atoms): 42 to 134 s each on 16 vCPUs (AMD EPYC, Intel Xeon).", "RPBE single point on a slab in our DFT code, with a search for lower electronic states, 3 runs (88 to 92 atoms): 33 to 54 s each on 16 vCPUs (AMD EPYC, Intel Xeon).", "rev-vdW-DF2 force constants of an adsorbate by finite differences in our DFT code (92 atoms): 906 s on 16 vCPUs (Intel Xeon).", "rev-vdW-DF2 relaxation with a molecule's height held in our DFT code, with the learned potential PET-MAD choosing the steps, 2 runs (92 atoms): 65 to 77 s each on 16 vCPUs (AMD EPYC)."]}